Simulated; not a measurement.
{"formula": "BiMgO3", "space_group": "Pnma", "property": "Seebeck coefficient against doping and temperature", "of": {"carriers": "electrons"}, "method": {"name": "Boltzmann equation at a constant relaxation time, on HSE06's bands with spin–orbit coupling, as our own script fitted them to its levels and r²SCAN's", "program": "The DFT code and BoltzTraP2 26.3.1", "known_error": "In our tests on five undoped semimetals at 300 K, it had the wrong sign in two, and missed the measured coefficients by 8 to 79 μV/K, while it gave another, Fe₂VAl, a false gap of about 1 eV. In later tests with the DFT code on ScAs and WSi₂, whose bands overlap by over 1 eV, it had the right signs, and missed their small coefficients by up to 7 μV/K. Our only test on a doped crystal whose bands overlap by over 0.1 eV in r²SCAN was Cu₃SbSe₄, which is really a semiconductor, and there it missed measured coefficients by up to 370 μV/K."}, "notes": ["BoltzTraP2 interpolated the bands from 709 k-points that symmetry leaves distinct, and misses further points near the edges by about 8 meV.", "Each mass is that of one parabolic band with as many electrons and the same conductivity or Seebeck coefficient. Those are of the electrons alone, and count the undoped crystal's own among them.", "While one sign of carrier conducts, the coefficient depends on how the relaxation time changes with energy, and not on its length. The second set of values has scattering in proportion to the density of states, which in doped crystals missed measurements by more, nearly always falling short, and sometimes had the wrong sign. Among undoped semimetals it had the measured sign in CoSi, NbP, NbAs, TaAs and ScAs, but on r²SCAN's bands not in Fe₂VAl.", "Doping only moves the Fermi level in the static crystal's bands, which is crude at 10²¹ per cm³. Phonon drag and polarons are left out, and whether the crystal can be so doped or so heated isn't calculated."], "caution": "Some of these results are doubtful; see the notes after them.", "structure": {"cell": {"a": 5.641, "b": 7.894, "c": 5.34}, "sites": [["Bi", "4c", 0.0555, 0.25, 0.4777], ["Mg", "4a", 0, 0, 0], ["O", "4c", 0.4328, 0.25, 0.6412], ["O", "8d", 0.1881, 0.5689, 0.6846]], "relaxed_in": "r²SCAN", "starting_structure": "a calculated one from the Open Quantum Materials Database"}, "values": {"net_doping_per_cm3": [1e+18, 1e+19, 1e+20, 1e+21], "seebeck_coefficient_microvolt_per_K": {"300 K": [7, 6, -7, -38], "600 K": [9, 8, 2, -33], "900 K": [10, 9, 7, -15]}, "seebeck_coefficient_with_scattering_by_density_of_states_microvolt_per_K": {"300 K": [-9, -9, -12, -9], "600 K": [7, 7, 5, 1], "900 K": [18, 18, 17, 15]}, "seebeck_coefficient_by_axis_microvolt_per_K": {"a": {"300 K": [8, 7, -8, -39], "600 K": [11, 11, 5, -28], "900 K": [15, 14, 12, -5]}, "b": {"300 K": [-1, -2, -6, -14], "600 K": [6, 6, 3, -16], "900 K": [10, 10, 8, -7]}, "c": {"300 K": [22, 20, 0, -109], "600 K": [-36, -37, -52, -141], "900 K": [-63, -64, -72, -127]}}, "conductivity_over_relaxation_time_1e18_per_ohm_m_s": {"300 K": [40, 40, 40, 65], "600 K": [55, 55, 55, 63], "900 K": [66, 66, 65, 67]}, "conductivity_over_relaxation_time_by_axis_1e18_per_ohm_m_s": {"a": {"300 K": [96, 96, 97, 160], "600 K": [140, 140, 140, 150], "900 K": [160, 160, 160, 160]}, "b": {"300 K": [21, 21, 21, 25], "600 K": [24, 24, 24, 25], "900 K": [26, 26, 26, 26]}, "c": {"300 K": [3.6, 3.6, 3.5, 7.3], "600 K": [6.8, 6.8, 6.9, 11], "900 K": [11, 11, 12, 15]}}, "undoped_seebeck_coefficient_microvolt_per_K": {"300 K": 7, "600 K": 9, "900 K": 10}, "undoped_seebeck_coefficient_with_scattering_by_density_of_states_microvolt_per_K": {"300 K": -9, "600 K": 7, "900 K": 18}, "undoped_seebeck_coefficient_by_axis_microvolt_per_K": {"a": {"300 K": 8, "600 K": 11, "900 K": 15}, "b": {"300 K": -1, "600 K": 6, "900 K": 10}, "c": {"300 K": 22, "600 K": -36, "900 K": -63}}, "undoped_conductivity_over_relaxation_time_1e18_per_ohm_m_s": {"300 K": 40, "600 K": 56, "900 K": 66}, "undoped_conductivity_over_relaxation_time_by_axis_1e18_per_ohm_m_s": {"a": {"300 K": 96, "600 K": 140, "900 K": 160}, "b": {"300 K": 21, "600 K": 24, "900 K": 26}, "c": {"300 K": 3.6, "600 K": 6.8, "900 K": 11}}, "undoped_carriers_of_each_sign_per_cm3": {"300 K": 2.3e+20, "600 K": 4.4e+20, "900 K": 7.1e+20}, "fermi_level_above_the_conduction_band_bottom_eV": {"300 K": [0.11, 0.11, 0.12, 0.2], "600 K": [0.11, 0.11, 0.12, 0.19], "900 K": [0.1, 0.1, 0.11, 0.17]}, "conductivity_mass_in_electron_masses": {"300 K": [0.27, 0.27, 0.28, 0.45], "600 K": [0.42, 0.42, 0.43, 0.57], "900 K": [0.62, 0.62, 0.63, 0.76]}, "seebeck_mass_in_electron_masses": {"300 K": [1.3, 1.3, 1.4, 1.5], "600 K": [1.5, 1.5, 1.5, 1.4], "900 K": [1.5, 1.5, 1.4, 1.4]}, "highest_power_factor_over_relaxation_time_1e10_W_per_m_K2_s": {"300 K": 10, "600 K": 7.0, "900 K": 1.5}, "doping_at_that_power_factor_per_cm3": {"300 K": 8e+20, "600 K": 1e+21, "900 K": 1e+21}, "seebeck_coefficient_at_that_power_factor_microvolt_per_K": {"300 K": -42, "600 K": -33, "900 K": -15}, "overlap_of_these_bands_eV": 0.19}, "ground_state": {"method": "r²SCAN", "program": "dft", "energy_above_hull_meV_per_atom": 86, "magnetic_order": "none"}, "notes_on_the_results": {"notes": ["The bands are r²SCAN's, corrected by a fit to HSE06's own levels at 50 k-points. Near the edges the fit misses a point that is left out of it by about 16 meV, on average.", "The bands have an overlap of 0.19 eV, against an overlap of 0.14 eV in r²SCAN with spin–orbit coupling. A narrow gap or an overlap can change much with the method, and these results with it. HSE06 was made self-consistent on a thin k-mesh, which can widen a narrow gap by about 0.05 eV.", "Within 0.3 eV of their bottom, the conduction bands have minima at the zone-boundary point k = (0.5, 0.5, 0) (one valley, shared by 2 bands) and at a point near k = (0.04, 0.02, 0.43) (2 valleys, 0.23 eV higher). Here k is in the reciprocal axes of the conventional cell. Valleys with a barrier of under 15 meV between them count as one.", "If the real crystal has a gap, even HSE06 may leave it too narrow or closed, since the structure was relaxed without one, which can move the bonds that set it.", "The undoped crystal's own electrons and holes change the coefficient by 10 μV/K or more up to 10²⁰ per cm³ at 300 K, up to 10²¹ at 600 K and up to 10²¹ at 900 K, and the second set's often at heavier doping and lower temperature too. Those values, of which some even have their sign reversed, hang on the overlap, and on giving electrons and holes the same relaxation time.", "The undoped values hang on the overlap, and the coefficient above all on the assumption that electrons and holes have the same relaxation time. At 300 K the two sets disagree even in its sign, so the bands alone don't settle it.", "The values without an axis are for grains of all orientations side by side. It can conduct under 5% as well along c as it does at best, so the coefficient there is of little use, and a few carriers of the other sign can set it.", "The highest power factor is sought among the dopings of 10¹⁷ to 10²¹ per cm³ that give the coefficient the carriers' own sign, and leave the Fermi level within 0.5 eV of the overlap. At 600 and 900 K it is still rising at one of those limits. At 300, 600 and 900 K its coefficient is under 100 μV/K in size, so the carriers' own conduction of heat would leave a poor thermoelectric.", "The remaining notes are on the crystal's structure and ground state.", "By the formula's charges, its Bi has a partly filled s shell, so in the real crystal those ions may split into two valences and open a gap. In our tests BaBiO₃, SrBiO₃ and BiO₂ were metals with one Bi site, but had gaps in lower forms with two."]}, "run_times": {"this_property": ["r²SCAN+SOC single point with band energies, 16 runs (20 atoms, 240 k-points): from 18 s (bands at 8 k-points) to 2.0 min (bands at 84 k-points) on 16 vCPUs, summing to 18 min.", "Gaussian-process model of a hybrid's correction to the bands, 4 runs: 2 s each on 4 vCPUs (AMD EPYC), summing to 8 s.", "HSE06+SOC single point with band energies, 6 runs (20 atoms, 3×3×3 k-mesh, light settings): from 96 s to 2.5 min (both of those: bands at 6 k-points) on 32 vCPUs (Intel Xeon), summing to 12 min.", "BoltzTraP2, band interpolation and Boltzmann transport (20 atoms, 4 bands, 709 irreducible k-points): 14 s on 4 vCPUs (AMD EPYC).", "BoltzTraP2, band interpolation and search for valleys (20 atoms, 4 bands, 709 irreducible k-points): 14 s on 4 vCPUs (AMD EPYC).", "Together these used 11 vCPU-hours."]}}